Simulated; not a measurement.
{"formula": "Cu2CdGeSe2S2", "space_group": "Fmm2", "property": "lattice thermal conductivity", "of": {"temperature_K": 600}, "method": {"name": "the phonons' Boltzmann equation with three-phonon, four-phonon and isotope scattering, and wave-like tunnelling between branches, on forces from r²SCAN", "program": "The DFT code, phono3py 4.13 and FourPhonon 1.3, with our own scripts for the force constants", "known_error": "In our tests near 300 K, some in PBEsol, crystals that were too anharmonic for this method or had imaginary modes came out at 0.3 to 4 times the measured value."}, "notes": ["Se and S are ordered here on sites with like surroundings, over which a real sample may mix them at random. The conductivity is the ordered model's. Scattering by disorder is left out, so the disordered alloy's may be several times lower, above all where it mixes unlike masses.", "Wavevectors q are in the reciprocal axes of the conventional cell.", "The remaining notes are on the crystal's structure and ground state.", "r²SCAN puts Cu's and Ag's filled d levels too high, so such a compound's gap is typically 0.6 to 1.1 eV too narrow, and can close."], "caution": "Some of these results are doubtful; see the notes after them.", "structure": {"cell": {"a": 7.944, "b": 7.976, "c": 10.792}, "sites": [["Cu", "8b", 0.25, 0.25, 0], ["Cd", "4a", 0, 0, 0.228], ["Ge", "4a", 0, 0, 0.7329], ["Se", "8c", 0, 0.2324, 0.8714], ["S", "8d", 0.2248, 0, 0.6024]], "relaxed_in": "r²SCAN", "starting_structure": "a calculated one from the Open Quantum Materials Database"}, "values": {"conductivity_W_per_m_K": null}, "ground_state": {"method": "r²SCAN", "program": "dft", "energy_above_hull_meV_per_atom": 16, "magnetic_order": "none"}, "notes_on_the_results": {"notes": ["The conductivity isn't settled, since in displacements as large as thermal motion's at 600 K the cubic forces are 30.5% of the harmonic ones, and we trust force constants of the lattice at rest only up to 30%. Its phonons' widths are on average 7.5% of their frequencies. The fitted force constants give no imaginary phonon.", "The solution itself came to 1.74 W/(m K), as a mean over directions. That and the figures below may be far off, and count as no values. In our tests, crystals that were too anharmonic mostly came out at 0.4 to 0.9 times their measured conductivities, but CuI at 4 times. The force constants were fitted to the forces in 178 randomly displaced supercells, with Born charges found by perturbation theory with r²SCAN.", "By direction, the solution came to 1.81 W/(m K) along a, 1.90 along b and 1.52 along c.", "The heat capacity is 1.90 MJ/(m³ K). In displacements as large as classical thermal motion's, the cubic forces are 31% of the harmonic ones. The strongest bonds set that figure, which says little of a loosely held atom. Over all the modes, most of which carry little heat, the phonons' widths are on average 7.5% of their frequencies, and would be 4.7% without four-phonon scattering. Four-phonon collisions make 28% of the scattering of those that carry the heat.", "Half of the heat is carried by phonons below 28 cm⁻¹, and nine tenths below 67, in a spectrum that reaches 356 and whose widest gap runs from 300 to 334. Half is carried by free paths of over 61 nm, in modes that hold 0.28% of the heat capacity. Half is carried by phonons that are faster than 2.2 km/s, and half by those that live longer than 25 ps. These medians follow whichever modes still carry the heat, so more scattering can raise them.", "By frequency, 25% of the heat is carried below 20 cm⁻¹, and from there, in steps of 10 cm⁻¹, the shares are 34, 16, 8, 4, 3, 3 and 2%, with 5% above 90. By branch, counted from the lowest at each wavevector, the first 6 carry 34, 32, 21, 1, 2 and 3%, and the other 18 together 7%.", "These are the 8 modes with the largest shares of the heat on this mesh of 1,620 wavevectors, each with its number of equivalent wavevectors, its frequency, speed and lifetime, and their joint share: branch 3 at q = (1/9, 0, 0), ×2, 21 cm⁻¹, 4.5 km/s, 59 ps, 3.7%; branch 3 at q = (0, 1/9, 0), ×2, 22 cm⁻¹, 4.7 km/s, 51 ps, 3.3%; branch 2 at q = (0, 1/9, 0), ×2, 13 cm⁻¹, 2.8 km/s, 140 ps, 3.2%; branch 3 at q = (0, 0, 1/5), ×2, 25 cm⁻¹, 4.0 km/s, 43 ps, 3.0%; branch 3 at q = (1/9, 1/9, 0), ×4, 28 cm⁻¹, 4.1 km/s, 32 ps, 3.0%; branch 2 at q = (1/9, 1/9, 1/5), ×8, 24 cm⁻¹, 2.5 km/s, 34 ps, 2.4%; branch 1 at q = (1/9, 1/9, 1/5), ×8, 16 cm⁻¹, 1.7 km/s, 71 ps, 2.3%; branch 2 at q = (0, 0, 1/5), ×2, 16 cm⁻¹, 2.5 km/s, 85 ps, 2.2%. The modes nearest Γ also stand for the longer waves that the mesh misses, so their shares, and those of the lowest frequencies, depend on the mesh. The four-phonon rates are sampled at random, so the lifetime and share of a mode that is scattered mostly that way can be far off.", "It would be 39% higher without four-phonon scattering, the same with one isotope of each element, and the same by relaxation times, which treat every collision as resisting the flow. Tunnelling between modes gives 9% of it, or 0.16 W/(m K), which is left out of the shares of the heat above. Our own correction for the longest sound waves, which phono3py's mesh samples poorly, gives 15% of the conductivity. In grains of 100 nm, whose walls scatter every phonon, it is 1.10 W/(m K), or 63% as much. Of the heat in those grains, tunnelling aside, half is carried below 36 cm⁻¹ and nine tenths below 82, and the lowest three branches carry 78%. With the bulk crystal's tunnelling, the conductivity within such a grain is 1.19 W/(m K) along a, 1.19 along b and 0.91 along c. Tunnelling isn't calculated again for the mean values without four-phonon scattering, with one isotope of each element and in grains, but is held at 0.16 W/(m K).", "By the fitted force constants, the lowest optical mode at Γ is 53 cm⁻¹, moving the atoms mostly along b, with 41% of its kinetic energy on Cu, 33% on Cd and 16% on Se; and the lowest mode of the waves that double the cell, at the zone-boundary point q = (0, 1, 0), is 43 cm⁻¹, with 62% of its kinetic energy on Cu and 33% on Se.", "At 600 K its phonons are strongly damped. Heat then also shifts their frequencies, which is left out, and can change the value by a third or more.", "A separate calculation of its harmonic spectrum, by frozen waves, found no imaginary mode at its own wavevectors."]}, "run_times": {"this_property": ["Drawing of randomly displaced supercells: 2 s on 4 vCPUs (AMD EPYC).", "r²SCAN single point, 182 runs: from 14 s (24 atoms, 32 k-points) to 82 s (40 atoms, 60 k-points) on 16 vCPUs (AMD EPYC), summing to 88 min.", "r²SCAN DFPT permittivity and Born charges with their ground state (8 atoms, 245 k-points, further k-points of its own for the field's response): 65 s on 16 vCPUs (AMD EPYC).", "phono3py and FourPhonon, phonon Boltzmann transport with three-phonon scattering and randomly sampled four-phonon processes, after a fit of force constants to given forces (8 atoms, 1,620 three-phonon q-points): 8.3 min on 16 vCPUs (AMD EPYC).", "Together these used 26 vCPU-hours."]}}